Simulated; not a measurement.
{"formula": "RbK5H6", "space_group": "C2/m", "property": "Bader charges", "method": {"name": "r²SCAN, with Bader's analysis of the density", "program": "our DFT code", "known_error": "In our tests on over 100 crystals, our DFT code's and VASP's mean charges of an element differed by 0.01 e in the median, and by about 0.3 e at most, in perchlorates, where our DFT code's match a calculation with all the electrons."}, "notes": ["A Bader charge is not an oxidation state: in a salt it's usually smaller, and in an alloy it also counts how the atoms share the space.", "Our own script averages the atoms' charges, and gives any maximum of the density on a bond between two like atoms of a non-metal or metalloid to those atoms.", "The remaining notes are on the crystal's structure and ground state.", "The gap in r²SCAN is typically 20 to 30% too narrow, by our tests."], "structure": {"cell": {"a": 7.004, "b": 12.133, "c": 7, "beta": 109.48}, "sites": [["Rb", "2a", 0, 0, 0], ["K", "2d", 0, 0.5, 0.5], ["K", "4g", 0, 0.3334, 0], ["K", "4h", 0, 0.1676, 0.5], ["H", "4i", 0.2569, 0, 0.7437], ["H", "8j", 0.2442, 0.3288, 0.747]], "relaxed_in": "r²SCAN", "starting_structure": "a calculated one from the Alexandria database"}, "values": {"mean_charges_e": {"Rb": 0.76, "K": 0.79, "H": -0.78}, "mean_basin_volumes_Å3": {"Rb": 31.1, "K": 24.3, "H": 21.3}}, "ground_state": {"method": "r²SCAN", "program": "our DFT code", "energy_above_hull_meV_per_atom": 3, "magnetic_order": "none"}, "run_times": {"this_property": ["Our DFT code, r²SCAN single point with Bader charges (12 atoms, 135 k-points): 27 s on 4 vCPUs (Intel Xeon)."]}}